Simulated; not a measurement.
{"property": "binding energies and charge levels of a defect pair", "host": "wurtzite ZnO", "formula": "ZnO", "space_group": "P6_3mc", "defect": "Mg on a site of Zn next to S on a site of O", "symbol": "Mg_Zn–S_O", "method": "The defects' values and the gaps are calculated by DFT, and not measured. The main ones are the hybrid HSE06's, with PBE0's and r²SCAN's beside them where those were obtained. The program is the DFT code, a plane-wave PAW code, at 420 eV, with one mean-value k-point in each supercell. In every functional the cell is held at r²SCAN's lattice, and the host's sites and the distances between them are r²SCAN's. At each charge r²SCAN relaxed many starts in the small cell (sites, bonds made or broken, spins and random moves), and the best of those in the main cell. HSE06 then relaxed the best few at the charges that might be stable, with further starts where a carrier might settle on one atom. PBE0, whose gap is wider, relaxed HSE06's lowest states again. Charged cells have Kumagai and Oba's correction (Phys. Rev. B 89, 195205), by our own code, with the static permittivity. Band edges are the perfect crystal's in the same functional, a hybrid's from a coarse mesh plus r²SCAN's change to a fine one, and they aren't shifted to the measured gap. As a check of the size, r²SCAN's lowest structures were relaxed again in the large cell. There is no spin–orbit coupling, dispersion term or vibrational energy. Each run's spin is collinear and fixed. Open shells with no net spin were tried only on dangling bonds in a covalent crystal, or where some moments had turned over by themselves. Holes on separate anions were mostly tried only with parallel spins, so their net spin is undecided.", "known_error": "Against 60 measured levels of pairs, most of them in Si and none a deep one in an oxide, this method's HSE06 missed by 0.09 eV on average and by at most 0.42, so close levels or spins may be in the wrong order, and 14 of the 60 came out metastable or at or beyond a band's edge. Against 18 measured binding energies HSE06 missed by 0.21 eV on average and by at most 0.74, nearly always binding too strongly. Other functionals' values weren't checked against measurements. Levels in wide-gap oxides and nitrides are probably less sure, since they move with the share of exact exchange. The large cell moved about 95% of r²SCAN's levels and bindings by 0.09 eV or less, though it tends to move a layered host's further. Searching 61 defects again, with three times the random moves, found a lower state in HSE06 for 5 of them, by 0.2 to 0.5 eV, and at 7 of 183 stable charges.", "definitions": "The two parts are nearest neighbours of their kinds of site, and an interstitial lies beside its partner or on an atom beside it. A binding energy is the separate parts' energy less the pair's, so it's positive where they attract. At a fixed charge the parts share it in the cheapest way that their counted states allow, which may leave a hole (h⁺) or an electron (e⁻) to the crystal. At a given Fermi level each has its own stable charge, and electrons come and go at that level. A neutral defect is the lowest of its neutral state and its charged ones with their carriers given to the crystal, at the band's edge or self-trapped. Each charge has the lowest sites, shape and spin that were found for it, so a level may join states on unlike sites. Levels are thermodynamic. Stable charges, structures and unlabelled values are HSE06's. A level at or just beyond an edge is of a localised state, and may lie inside the real gap, above all where HSE06's is too narrow. Another functional's values are for the same charges, from its own valence band, and may lie outside its own gap. They're left out where no such state was obtained in it, or its lowest isn't counted. A state isn't counted if a carrier has over 30% of its weight spread on the far half of the atoms, so shallow, hydrogen-like levels are missing, and such a donor or acceptor shows as charged across the gap. Nor is one in which the host breaks down at an extreme charge, by joining its anions with more holes than the parts bring or by further atoms leaving their sites, though most that have a milder charge's shape do count, as do most pairs with v_O at +2. Such states weren't searched in full. A state's energy is its cell's less the perfect cell's, with its electrons exchanged at the valence band's top and no reservoir for its atoms. Its nearest atoms are in Å from its middle. An atom's moment is the spin in its share of the cell, which can be a neighbour's dangling bond's. A small v is a vacancy.", "notes_with_values_in_HSE06_unless_they_name_another_method": ["Some of these results are doubtful; see the notes after them."], "band_gap_eV": {"HSE06": 2.53, "PBE0": 3.21, "r2SCAN": 1.24}, "binding_energies": {"at_fixed_charge": [{"reaction": "Mg_Zn(0) + S_O(+2) → Mg_Zn–S_O(+2)", "binding_eV": {"HSE06": -0.34, "PBE0": -0.34}}, {"reaction": "Mg_Zn(0) + S_O(0) → Mg_Zn–S_O(0)", "binding_eV": {"HSE06": -0.31, "PBE0": -0.3, "r2SCAN": -0.32, "r2SCAN_in_the_large_cell": -0.32}}], "by_fermi_level_in_HSE06": [{"fermi_level": "the valence band's top", "reaction": "Mg_Zn(0) + S_O(+2) → Mg_Zn–S_O(+2)", "binding_eV": {"HSE06": -0.34}}, {"fermi_level": "mid-gap", "reaction": "Mg_Zn(0) + S_O(0) → Mg_Zn–S_O(0)", "binding_eV": {"HSE06": -0.31}}, {"fermi_level": "the conduction band's bottom", "reaction": "Mg_Zn(0) + S_O(0) → Mg_Zn–S_O(0)", "binding_eV": {"HSE06": -0.31}}], "between_neutral_defects_in_HSE06": {"binding_eV": {"HSE06": -0.31}, "with_their_carriers_in_the_crystal": []}, "further_apart_in_r2SCAN": {"charge": 0, "about": "Some pairings beyond nearest neighbours, on the nearest pair's kinds of site, each relaxed once at its spin, with no search. A negative energy means that it's bound more strongly.", "pairings": [{"sites_apart_Å": 3.23, "energy_above_the_nearest_pair_eV": {"r2SCAN": -0.36}}, {"sites_apart_Å": 3.79, "energy_above_the_nearest_pair_eV": {"r2SCAN": -0.33}}, {"sites_apart_Å": 3.79, "energy_above_the_nearest_pair_eV": {"r2SCAN": -0.32}}, {"sites_apart_Å": 4.57, "energy_above_the_nearest_pair_eV": {"r2SCAN": -0.31}}]}}, "stable_charges_in_HSE06": [2, 0], "charge_transition_levels": [{"transition": "(+2/0)", "above_valence_band_eV": {"HSE06": 0.06, "PBE0": 0.43, "r2SCAN": -0.88, "r2SCAN_in_the_large_cell": -0.87}, "below_conduction_band_in_HSE06_eV": 2.47}], "levels_of_metastable_charges_between": [{"transition": "(+2/+1)", "above_valence_band_eV": {"HSE06": 0.1, "PBE0": 0.49}, "below_conduction_band_in_HSE06_eV": 2.43}, {"transition": "(+1/0)", "above_valence_band_eV": {"HSE06": 0.03, "PBE0": 0.37}, "below_conduction_band_in_HSE06_eV": 2.51}], "parts_alone": {"Mg_Zn": {"stable_charges_in_HSE06": [0], "charge_transition_levels": []}, "S_O": {"stable_charges_in_HSE06": [2, 0], "charge_transition_levels": [{"transition": "(+2/0)", "above_valence_band_eV": {"HSE06": 0.08, "PBE0": 0.45}, "below_conduction_band_in_HSE06_eV": 2.45}], "levels_of_metastable_charges_between": [{"transition": "(+2/+1)", "above_valence_band_eV": {"HSE06": 0.19, "PBE0": 0.58}, "below_conduction_band_in_HSE06_eV": 2.34}]}}, "states": [{"method": "HSE06", "charge": 2, "stable_for_fermi_levels_eV": [0.0, 0.06], "net_spin_μB": 0, "structure": "One Mg lies on a 4-fold site of Zn, with 3 O at 1.91 to 1.94 Å and 1 S at 2.51 Å. One S lies 0.53 Å from a 4-fold site of O, with 1 O at 1.71 Å, 3 Zn at 2.28 to 2.60 Å and 1 Mg at 2.51 Å. Those two atoms are 2.51 Å apart. Of the host's other atoms, these have drawn together: Zn–O from 3.23 to 2.20 Å. Of the host's other atoms, these have drawn apart: O–Zn from 1.98 to 3.41 Å.", "energy_eV": {"HSE06": 1056.937}, "of_which_Kumagai_Oba_correction_eV": 0.805, "nearest_atoms": ["Mg -0.93 0.69 0.49", "S 0.93 -0.69 -0.49", "O 0.93 -1.67 -1.90", "O -2.41 -0.33 -0.15", "O -0.73 2.49 -0.14", "O -0.70 0.62 2.41", "Zn 0.91 -2.59 0.77", "Zn 2.72 0.66 0.47", "Zn 0.90 0.01 -2.99"], "next_state_found": {"method": "HSE06", "higher_by_eV": {"HSE06": 0.1}, "net_spin_μB": 0, "structure": "One Mg lies 0.83 Å from a 4-fold site of Zn, with 3 O at 1.88 to 1.98 Å and 1 S at 2.43 Å. One S lies 0.63 Å from a 4-fold site of O, with 1 O at 1.72 Å, 2 Zn at 2.31 to 2.32 Å and 1 Mg at 2.43 Å. Those two atoms are 2.43 Å apart. Of the host's other atoms, these have drawn apart: Zn–O from 1.97 to 3.31 Å."}}, {"method": "HSE06", "charge": 1, "stable_for_fermi_levels_eV": null, "net_spin_μB": 1, "structure": "One Mg lies 0.63 Å from a 4-fold site of Zn, with 4 O at 1.94 to 2.46 Å and 1 S at 2.45 Å. One S lies on a 4-fold site of O, with 3 Zn at 2.28 to 2.31 Å and 1 Mg at 2.45 Å. Those two atoms are 2.45 Å apart. Its largest moments, in μB, are 0.45 on S.", "energy_eV": {"HSE06": 1057.04}, "of_which_Kumagai_Oba_correction_eV": 0.22}, {"method": "HSE06", "charge": 0, "stable_for_fermi_levels_eV": [0.06, 2.53], "net_spin_μB": 0, "structure": "One Mg lies 0.48 Å from a 4-fold site of Zn, with 3 O at 1.94 Å and 1 S at 2.37 Å. One S lies on a 4-fold site of O, with 3 Zn at 2.24 Å and 1 Mg at 2.37 Å. Those two atoms are 2.37 Å apart.", "energy_eV": {"HSE06": 1057.065}, "of_which_Kumagai_Oba_correction_eV": 0, "nearest_atoms": ["Mg 0.00 0.00 -1.19", "S 0.00 0.00 1.19", "O 1.67 0.97 -1.44", "O -1.67 0.97 -1.44", "O 0.00 -1.92 -1.45", "Zn 1.81 1.05 1.98", "Zn -1.81 1.05 1.98", "Zn 0.00 -2.09 1.98", "O 0.00 0.01 -3.87"], "next_state_found": {"method": "HSE06", "higher_by_eV": {"HSE06": 0.08}, "net_spin_μB": 0, "structure": "One Mg lies 0.34 Å from a 4-fold site of Zn, with 3 O at 1.93 to 1.94 Å and 1 S at 2.33 Å. One S lies on a 4-fold site of O, with 3 Zn at 2.24 to 2.25 Å and 1 Mg at 2.33 Å. Those two atoms are 2.33 Å apart."}}], "search": {"charges_tried": [-2, -1, 0, 1, 2, 3, 4], "r2SCAN_relaxations_in_the_small_cell": 298, "r2SCAN_relaxations_in_the_main_cell": 19, "HSE06_relaxations": 13}, "host_crystal": {"lattice": "relaxed in r²SCAN", "primitive_cell_Å": ["3.2351 0.0000 0.0000", "-1.6176 2.8017 0.0000", "0.0000 0.0000 5.2112"], "atoms_Å": ["Zn 0.0000 1.8678 5.2096", "Zn 1.6176 0.9339 2.6040", "O 0.0000 1.8678 1.9767", "O 1.6176 0.9339 4.5823"], "static_permittivity_in_r2SCAN_xx_yy_zz": [8.8, 8.8, 9.7], "supercells": {"small": {"atoms": 72, "nearest_image_Å": 10}, "main": {"atoms": 140, "nearest_image_Å": 12.4, "matrix": [[2, 4, -1], [1, -3, -1], [-4, -3, -1]], "k_point": [0.23, -0.23, 0.25]}, "large": {"atoms": 280, "nearest_image_Å": 16}}}, "notes_on_the_results": {"notes_with_values_in_HSE06_unless_they_name_another_method": ["S_O(+2) has more of the host's atoms off their sites than at 0, so its further carriers may be held by the rearranged host as much as by the defect."]}, "run_times": ["search of many r²SCAN relaxations, four at a time, in the small cell, 9 runs (72 atoms): 333 to 1,135 s each on 16 vCPUs (AMD EPYC).", "r²SCAN relaxation, in the main cell, 25 runs: 40 to 225 s each on 8 vCPUs (AMD EPYC, Intel Xeon).", "HSE06 band edges, in the primitive cell (4 atoms): 8 s on 32 vCPUs (AMD EPYC).", "r²SCAN band edges, in the primitive cell, 2 runs (4 atoms): 5 to 10 s each on 32 vCPUs (AMD EPYC).", "HSE06 relaxation, in the main cell, 14 runs: 5 to 34 s each on one H100.", "r²SCAN relaxation, in the large cell: 57 s on 32 vCPUs (AMD EPYC).", "r²SCAN relaxation, in the large cell, 2 runs: 5 to 7 s each on one H100.", "PBE0 relaxation, in the main cell, 4 runs: 5 to 14 s each on one H100.", "PBE0 band edges, in the primitive cell (4 atoms): 7 s on 32 vCPUs (AMD EPYC)."]}